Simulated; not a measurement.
{"formula": "ZrFe4Ge2", "space_group": "Pnnm", "property": "magnetic moments under pressure", "method": {"name": "r²SCAN, from cells of slightly less and more volume with the shape and atoms relaxed, at 0 K", "program": "dft", "known_error": "In our tests of r²SCAN on three strongly magnetic metals, the net moment's fall with pressure was within 12% of the measured one in two of them, but three times too small in YFe₂, and in 29 crystals whose d ln m/d ln V was 1 or more, another meta-GGA found no magnetic order in half, and typically differed by a factor of two in the rest."}, "notes": ["The remaining notes are on the crystal's structure and ground state.", "r²SCAN puts the magnetic metals Cr, Fe and Co too low in energy beside many of their compounds, so one that has been made can seem unstable, most of all where that element is among its competing phases.", "r²SCAN can give a metal moments that are too large, or that the real one lacks, and can choose the wrong order."], "structure": {"cell": {"a": 6.558, "b": 7.505, "c": 4.052}, "sites": [["Zr", "2a", 0, 0, 0], ["Fe", "4g", 0.1392, 0.3751, 0], ["Fe", "4g", 0.4299, 0.147, 0], ["Ge", "4g", 0.2608, 0.6852, 0]], "relaxed_in": "r²SCAN", "starting_structure": "a calculated one, made by putting other elements into a structure from the Materials Project or the Crystallography Open Database and relaxing it with the learned potential PET-OMat"}, "values": {"log_moment_slope_with_log_volume": 0.79, "hydrostatic_bulk_modulus_GPa": 146}, "ground_state": {"method": "r²SCAN", "program": "dft", "energy_above_hull_meV_per_atom": 42, "magnetic_order": "ferromagnetic"}, "notes_on_the_results": {"notes": ["With 2% less and more volume (steps of 0.02 in ln V), and the shape and atoms relaxed, in the same magnetic order, the pressure changes by +3.04 and −2.78 GPa, which is a bulk modulus of 146 GPa. Each 1% of volume changes a by 0.37%, b by 0.35% and c by 0.28%.", "The integral of the spin density's size, which is 1.65 μB per atom, changes by −1.59% when squeezed and by +1.56% when stretched, so d ln m/d ln V is 0.79. The net moment changes by −0.119 and +0.112 μB per formula unit.", "The remaining notes are on the crystal's structure and ground state.", "The crystal's relaxation began in space group P4_2/mnm with 14 atoms in the primitive cell, and didn't keep that symmetry."]}, "run_times": {"this_property": ["r²SCAN relaxation in a fixed cell, 8 runs (14 atoms, 450 k-points, spin-polarised): from 28 s (3 steps) to 1.9 min (4 steps) on 16 vCPUs, summing to 8.8 min."]}}